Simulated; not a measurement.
{"formula": "CaRh2Zn3", "space_group": "P6/mmm", "property": "plasma frequency and Fermi velocity", "method": {"name": "r²SCAN", "program": "The DFT code and BoltzTraP2 26.3.1", "known_error": "In our tests on 28 metals, its plasma frequencies missed the measured ones by 13% in the median and were mostly too high, most of all in the magnets Fe and FeSn, at 1.7 and 2.6 times the measured."}, "notes": ["BoltzTraP2 interpolated the bands from 1037 irreducible k-points. The sums over the Fermi surface are at 300 K, without spin–orbit coupling. The plasma frequency is Drude's, unscreened. All electrons are taken to have one mean free path λ, which isn't calculated. Correlations that make electrons heavier are left out."], "caution": "The crystal's structure or ground state is in some doubt; see the notes after the results.", "structure": {"cell": {"a": 5.394, "c": 4.015}, "sites": [["Ca", "1a", 0, 0, 0], ["Rh", "2c", "1/3", "2/3", 0], ["Zn", "3g", 0.5, 0, 0.5]], "relaxed_in": "r²SCAN", "starting_structure": "a calculated one from the Open Quantum Materials Database"}, "values": {"plasma_frequency_eV": 3.1, "rms_fermi_velocity_1e5_m_per_s": 4.28, "resistivity_times_mean_free_path_1e-16_ohm_m2": 23.8, "lowest_plasma_frequency_eV": 2.65, "highest_plasma_frequency_eV": 3.86, "resistivity_times_mean_free_path_along_best_axis_1e-16_ohm_m2": 18.3, "resistivity_times_mean_free_path_along_worst_axis_1e-16_ohm_m2": 28.1}, "ground_state": {"method": "r²SCAN", "program": "dft", "energy_above_hull_meV_per_atom": 41, "magnetic_order": "none"}, "notes_on_the_results": {"notes": ["The plasma frequency is 2.65 eV in the ab plane and 3.86 along c, with a root mean square of 3.10. On their own k-mesh, these sums have 0.34 states per eV and atom at the Fermi level.", "The resistivity times λ is 28.1 × 10⁻¹⁶ Ω m² in the ab plane and 18.3 along c, with a harmonic mean of 23.8.", "The remaining notes are on the crystal's structure and ground state.", "The crystal lies 41 meV per atom above another structure of this formula, one built by analogy with a form of CaRh₂Cd₃, in space group P6/mmm too but with its atoms arranged differently."]}, "run_times": {"this_property": ["r²SCAN single point with band energies, 5 runs (6 atoms, 640 k-points): from 11 s (bands at 84 k-points) to 23 s (bands at 320 k-points) on 4 vCPUs (AMD EPYC), summing to 80 s.", "r²SCAN single point with band energies, 2 runs (6 atoms, 640 k-points): 6 s (bands at 396 k-points) and 11 s (bands at 1,037 k-points) on 16 vCPUs (AMD EPYC).", "BoltzTraP2, band interpolation and Boltzmann transport, 4 runs (6 atoms, 4 bands): from 5 s (84 irreducible k-points) to 14 s (1,037 irreducible k-points) on 4 vCPUs (Intel Xeon), summing to 31 s.", "Together these used 12 vCPU-minutes."]}}